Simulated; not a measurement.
{"formula": "C7H5ON", "space_group": "P-1", "property": "band gap", "method": {"name": "HSE06, without phonons or spin–orbit coupling, but for the values that name the coupling", "program": "dft", "known_error": "In our tests on crystals of molecules or rare-gas atoms, HSE06's gap was 2 to 4.6 eV narrower than our G₀W₀'s and 3.8 narrower than one measured band gap, though 0.3 above one edge of absorption."}, "notes": ["HSE06's band edges were sought on its k-mesh, at points where the ground state's bands lie at or near their edges, and where its own levels pointed to a narrower gap. So a place that symmetry doesn't fix is usually taken from those bands, and is only rough.", "Coordinates of k are in the reciprocal axes of the conventional cell."], "values": {"band_gap_eV": 4.06, "gap_type": "indirect", "valence_top_at": "zone-boundary point k = (0.5, 0, 0.5)", "conduction_bottom_at": "zone-boundary point k = (0.5, 0.5, 0)", "least_direct_gap_eV": 4.13, "least_direct_gap_at": "near k = (0.54, 0.26, −0.09)", "band_gap_with_spin_orbit_eV": 4.06}, "structure": {"cell": {"a": 6.46, "b": 7.08, "c": 7.288, "alpha": 70.53, "beta": 74.62, "gamma": 67.33}, "sites": [["C", "2i", 0.1952, 0.2856, 0.1741], ["C", "2i", 0.1971, 0.1536, 0.3636], ["C", "2i", 0.2388, 0.4749, 0.1275], ["C", "2i", 0.2442, 0.2156, 0.5072], ["C", "2i", 0.2455, 0.0829, 0.7023], ["C", "2i", 0.2857, 0.5357, 0.2722], ["C", "2i", 0.2891, 0.4051, 0.4636], ["H", "2i", 0.1637, 0.2381, 0.0601], ["H", "2i", 0.1709, 0.0027, 0.3984], ["H", "2i", 0.2391, 0.5766, -0.0214], ["H", "2i", 0.3049, 0.8033, 0.0989], ["H", "2i", 0.3235, 0.4514, 0.5768], ["O", "2i", 0.3286, 0.7179, 0.2341], ["N", "2i", 0.2459, 0.9743, 0.861]], "relaxed_in": "r²SCAN+rVV10", "starting_structure": "a measured one from the Crystallography Open Database"}, "ground_state": {"method": "r²SCAN+rVV10", "program": "dft", "energy_above_hull_meV_per_atom": 260, "band_gap_eV": 3.25, "magnetic_order": "none"}, "notes_on_the_results": {"notes": ["Spin–orbit coupling doesn't change the gap in r²SCAN on this structure, and so is taken not to change HSE06's.", "The remaining notes are on the crystal's structure and ground state.", "Its volume ends 7% smaller than in the measured structure from which it began. The calculation leaves out thermal and zero-point expansion."]}, "run_times": {"this_property": ["HSE06 single point with band energies (28 atoms, 3×3×3 k-mesh, bands at 10 k-points): 16 s on 16 vCPUs (AMD EPYC).", "r²SCAN single point (28 atoms, 36 k-points): 10 s on 4 vCPUs (Intel Xeon).", "r²SCAN single point (28 atoms, 150 k-points): 12 s on 16 vCPUs (AMD EPYC).", "r²SCAN single point with band energies, 3 runs (28 atoms, 36 k-points): from 7 s (bands at 75 k-points) to 10 s (bands at 155 k-points) on 16 vCPUs (AMD EPYC), summing to 24 s.", "r²SCAN+SOC single point with band energies (28 atoms, 36 k-points, with a search for the band edges over many further k-points): 8 s on 16 vCPUs (AMD EPYC).", "Together these used 17 vCPU-minutes.", "Of these, the runs added for a study of the band edges with spin–orbit coupling (methods run: r²SCAN, r²SCAN+SOC) used 12 vCPU-minutes.", "A calculation may also rest on runs that weren't added for it."]}}